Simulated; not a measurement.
{"material": "amorphous SiO₂/largely crystalline HfO₂ with an oxide layer of 50% Ba and 50% Bi", "family": "dipole layers between amorphous silica and largely crystalline hafnia", "design": {"dopant": "Ba", "codopant": "Bi", "share": 50}, "added_cations_1e14_per_cm2": {"Ba": 3.63, "Bi": 3.63}, "method": "Learned potentials made this structure. NEP89 quenched the two films, and PET-MAD relaxed them, and then, with every mass set to 25 u, melted the middle of the stack at 5000 K, held it at 3200 K for 4.5 ps, cooled it to 1400 K in 9 ps and then to 100 K, and relaxed it. r²SCAN at 500 eV (PAW, Γ point, dipole correction) then relaxed it for up to 12 steps, towards 0.12 eV/Å. Atoms tagged 0 stayed where the potentials put them, and those tagged 2 moved as one body. The undoped stacks' and crystalline oxides' values were calculated beforehand in the DFT code, with the same PAW files. A threshold shift is the vacuum step of a blank, which is the same stack with a layer of HfO₂, less this stack's.", "check_against_measurements": "This method missed its check: for six elements, differences between mean shifts were 0.32 V off, where 0.25 was allowed and predicting no change gives 0.44. That supports a large change's direction, and not its size. The other quantities are unchecked. No measured shift was compared for Ba. No measured shift was compared for Bi.", "limits": "There is no silicon channel, gate metal or fixed charge, and the layer was put at the interface by hand. The potentials have no explicit long-range electrostatics. PET-MAD's energies favour large dipoles more than r²SCAN's do, so it probably exaggerates differences between layers. The slab's free faces can set its gap. The melt's height is fixed by an assumed volume for each oxide, which the added thickness mostly repeats.", "note": "This is one small glass. Its step scatters from glass to glass by 0.6 to 1.2 V, depending on the layer, so only the mean of many is a prediction. A state's shares are as the DFT code divides it among the atoms, and another division would give other shares.", "zero_of_the_shifts": "The blank only adds HfO₂ to HfO₂, which should shift nothing, yet its vacuum step lies 0.26 ± 0.05 V from that of the stack with no layer, for an unknown cause. So the zero of these shifts is unsure by about that much, and those from the blank were mostly more negative than the measured ones.", "threshold_shift_of_all_cells_V": {"mean": -1.156, "standard_error": 0.077, "cells": 127, "mean_from_the_stack_with_no_layer": -0.893}, "r2SCAN": {"vacuum_step_hafnia_less_silica_eV": -0.496, "slab_gap_eV": 3.514, "highest_filled_state_shares": {"Si": 0.0, "O": 0.95, "Hf": 0.05, "Ba": 0.0, "Bi": 0.0}, "lowest_empty_state_shares": {"Si": 0.01, "O": 0.42, "Hf": 0.09, "Ba": 0.01, "Bi": 0.47}, "threshold_shift_V": -0.9, "largest_force_left_eV_per_angstrom": 0.1, "dopants": {"Ba": {"effective_coordination_number": 5.48, "oxygen_bond_angstrom": 2.684, "share_of_its_oxygens_on_Si": 0.83, "share_of_its_oxygens_on_Hf": 0.28}, "Bi": {"effective_coordination_number": 3.24, "oxygen_bond_angstrom": 2.141, "share_of_its_oxygens_on_Si": 0.23, "share_of_its_oxygens_on_Hf": 0.77}}, "Si_O_Si_bridges": 42, "oxygens_on_one_Si": 12, "O_O_bonds": 0}, "structure_from_the_learned_potentials": {"cell_angstrom": [10.5, 10.5, 29.0], "elements": "Si O O Si O O O O O O O O O O Si O O O O Si O Si O Si O O O Si O O Si O Si Si O O O O O Si O O Si Si Si Si Si O O O O O O Si Si O O O Si Si Si Si O O O O O O Si Si O O O O Hf O O Hf Hf O O Hf O O O O O Hf Hf O O Hf Hf O O Hf O O O O O Hf O O O Hf Hf Hf O O Hf O O O Hf O O O O O O O O Hf O Hf Hf Hf Hf O O O O O O O O Hf Hf Hf Hf O O O Ba Bi Ba O O O Bi Bi Ba O O Bi O O O O O Ba", "tags": "100111110011010010000000101011011001100100010100000110010011110011111001221221222221111112221121211121212221121212221122112211212111221212221111111111111111111111", "positions_angstrom": [[5.832, 5.058, 9.57], [6.033, 1.217, 6.044], [3.886, 8.082, 8.36], [3.494, 4.444, 13.971], [0.486, 1.892, 11.348], [1.277, 6.085, 11.587], [10.485, 0.618, 9.074], [6.186, 3.434, 12.094], [4.447, 2.524, 7.771], [1.002, 2.716, 5.007], [3.68, 3.564, 12.615], [4.545, 4.206, 10.202], [8.086, 0.843, 7.73], [1.636, 7.708, 9.587], [3.244, 1.565, 8.3], [6.092, 9.52, 7.576], [2.834, 5.889, 13.557], [9.304, 9.105, 7.779], [6.905, 5.936, 5.773], [1.547, 9.244, 5.611], [5.449, 5.414, 8.023], [9.769, 4.477, 8.24], [0.288, 3.91, 7.14], [2.596, 6.413, 5.734], [6.429, 0.03, 12.066], [10.462, 9.365, 5.332], [8.312, 10.142, 10.152], [6.982, 0.121, 6.746], [7.403, 5.447, 14.946], [6.015, 6.372, 10.466], [2.14, 1.703, 5.622], [8.113, 1.964, 11.289], [5.92, 5.639, 15.653], [4.805, 9.402, 8.547], [7.857, 9.764, 5.678], [9.914, 3.146, 9.23], [5.978, 5.11, 17.212], [8.753, 5.523, 7.55], [1.642, 5.239, 5.136], [4.724, 3.17, 11.45], [5.622, 3.816, 5.872], [9.032, 7.354, 5.715], [8.516, 5.862, 5.986], [7.953, 0.381, 11.586], [4.952, 2.414, 6.22], [0.551, 2.028, 9.77], [9.152, 8.893, 6.144], [4.192, 6.049, 5.715], [2.104, 0.169, 5.07], [2.278, 7.878, 5.029], [9.487, 4.816, 5.125], [2.254, 2.0, 9.556], [9.87, 7.723, 10.886], [5.515, 5.344, 6.387], [2.284, 7.912, 8.111], [5.199, 9.568, 10.091], [2.138, 6.531, 7.289], [2.01, 1.713, 7.258], [9.055, 10.44, 8.717], [0.433, 6.721, 10.299], [1.308, 6.494, 13.214], [7.602, 3.514, 11.247], [3.814, 0.082, 8.138], [1.738, 9.137, 7.215], [0.013, 5.588, 9.25], [8.873, 10.336, 12.805], [7.137, 4.048, 9.737], [4.622, 1.612, 10.963], [4.933, 0.059, 11.409], [0.465, 4.179, 5.55], [3.65, 2.209, 5.273], [3.769, 9.842, 12.197], [7.237, 10.037, 23.926], [1.989, 3.026, 23.944], [10.114, 6.235, 18.803], [1.989, 10.03, 23.932], [4.432, 6.523, 23.993], [9.751, 9.53, 18.827], [5.862, 3.026, 22.452], [9.676, 3.03, 23.99], [7.236, 3.033, 23.92], [0.616, 10.031, 22.46], [9.678, 6.533, 23.984], [0.7, 6.325, 20.371], [6.655, 8.137, 17.81], [0.211, 0.226, 15.28], [6.738, 10.308, 15.422], [10.052, 1.546, 16.93], [2.404, 5.038, 19.968], [1.989, 6.533, 23.942], [4.433, 3.021, 23.988], [0.618, 3.032, 22.469], [6.916, 8.314, 19.752], [0.886, 10.429, 17.845], [10.002, 4.781, 22.174], [7.656, 1.494, 19.33], [2.025, 8.278, 21.98], [1.286, 2.253, 17.945], [5.248, 9.426, 20.162], [6.325, 2.985, 19.937], [7.273, 8.28, 21.975], [8.818, 10.073, 14.944], [10.0, 8.282, 22.168], [3.375, 6.773, 20.082], [2.028, 4.783, 21.987], [8.531, 8.281, 23.557], [3.281, 1.273, 23.565], [3.319, 8.712, 20.07], [0.763, 9.877, 20.333], [7.275, 4.788, 21.971], [4.425, 2.128, 18.754], [4.432, 10.023, 23.99], [3.995, 3.998, 19.396], [9.678, 10.031, 23.983], [8.528, 1.281, 23.554], [7.272, 1.282, 21.968], [0.102, 3.327, 16.076], [8.146, 2.41, 17.57], [10.001, 1.284, 22.17], [4.745, 1.274, 22.168], [8.903, 10.171, 17.082], [8.472, 5.093, 18.816], [4.75, 4.777, 22.177], [3.281, 8.273, 23.566], [8.607, 1.664, 15.12], [6.557, 4.893, 19.13], [8.528, 4.781, 23.557], [1.948, 3.663, 16.8], [5.863, 10.027, 22.458], [1.43, 5.186, 18.088], [8.787, 8.049, 14.716], [9.704, 1.253, 19.134], [2.025, 1.286, 21.98], [4.749, 8.275, 22.175], [0.062, 5.744, 13.973], [7.238, 6.532, 23.936], [1.4, 8.039, 13.482], [0.619, 6.532, 22.465], [5.868, 6.527, 22.462], [3.284, 4.774, 23.57], [1.294, 1.314, 19.743], [3.739, 2.616, 17.026], [1.098, 3.198, 20.395], [6.152, 6.471, 20.241], [0.958, 9.9, 11.867], [1.655, 9.026, 16.555], [3.866, 7.316, 11.407], [2.379, 3.717, 14.83], [0.139, 7.856, 17.591], [3.221, 0.791, 19.524], [9.239, 6.275, 15.612], [5.356, 8.982, 16.504], [10.282, 3.068, 13.451], [5.414, 7.162, 15.419], [7.946, 10.074, 19.791], [6.713, 1.947, 16.005], [8.929, 7.742, 19.461], [4.886, 4.697, 14.771], [3.111, 8.718, 18.128], [8.612, 4.496, 11.959], [6.042, 1.048, 18.103], [7.928, 6.952, 12.209]]}, "structure_after_r2SCAN": {"cell_angstrom": [10.5, 10.5, 29.0], "elements": "Si O O Si O O O O O O O O O O Si O O O O Si O Si O Si O O O Si O O Si O Si Si O O O O O Si O O Si Si Si Si Si O O O O O O Si Si O O O Si Si Si Si O O O O O O Si Si O O O O Hf O O Hf Hf O O Hf O O O O O Hf Hf O O Hf Hf O O Hf O O O O O Hf O O O Hf Hf Hf O O Hf O O O Hf O O O O O O O O Hf O Hf Hf Hf Hf O O O O O O O O Hf Hf Hf Hf O O O Ba Bi Ba O O O Bi Bi Ba O O Bi O O O O O Ba", "tags": "100111110011010010000000101011011001100100010100000110010011110011111001221221222221111112221121211121212221121212221122112211212111221212221111111111111111111111", "positions_angstrom": [[5.761, 5.011, 9.56], [6.033, 1.217, 6.044], [3.886, 8.082, 8.36], [3.357, 4.254, 13.846], [0.468, 1.841, 11.328], [1.237, 6.054, 11.527], [10.47, 0.614, 9.056], [6.093, 3.345, 12.016], [4.447, 2.524, 7.771], [1.002, 2.716, 5.007], [3.562, 3.39, 12.488], [4.465, 4.14, 10.122], [8.086, 0.843, 7.73], [1.636, 7.714, 9.582], [3.244, 1.565, 8.3], [6.092, 9.52, 7.576], [2.738, 5.724, 13.482], [9.304, 9.105, 7.779], [6.905, 5.936, 5.773], [1.547, 9.244, 5.611], [5.449, 5.414, 8.023], [9.769, 4.477, 8.24], [0.288, 3.91, 7.14], [2.596, 6.413, 5.734], [6.374, 0.057, 12.027], [10.462, 9.365, 5.332], [8.247, 10.123, 10.094], [6.982, 0.121, 6.746], [7.259, 5.332, 14.748], [5.914, 6.298, 10.494], [2.14, 1.703, 5.622], [8.089, 1.943, 11.247], [5.777, 5.502, 15.45], [4.805, 9.402, 8.547], [7.857, 9.764, 5.678], [9.911, 3.149, 9.23], [5.814, 4.995, 17.008], [8.753, 5.523, 7.55], [1.642, 5.239, 5.136], [4.643, 3.081, 11.343], [5.622, 3.816, 5.872], [9.032, 7.354, 5.715], [8.516, 5.862, 5.986], [7.896, 0.36, 11.521], [4.952, 2.414, 6.22], [0.543, 2.015, 9.758], [9.152, 8.893, 6.144], [4.192, 6.049, 5.715], [2.104, 0.169, 5.07], [2.278, 7.878, 5.029], [9.487, 4.816, 5.125], [2.238, 2.006, 9.543], [9.866, 7.751, 10.844], [5.515, 5.344, 6.387], [2.284, 7.912, 8.111], [5.196, 9.504, 10.09], [2.138, 6.531, 7.289], [2.01, 1.713, 7.258], [9.047, 10.436, 8.705], [0.42, 6.738, 10.263], [1.244, 6.394, 13.161], [7.517, 3.475, 11.195], [3.814, 0.082, 8.138], [1.738, 9.137, 7.215], [0.011, 5.6, 9.221], [8.812, 10.246, 12.695], [7.062, 3.993, 9.683], [4.582, 1.539, 10.801], [4.892, 0.027, 11.361], [0.465, 4.179, 5.55], [3.65, 2.209, 5.273], [3.722, 9.838, 12.164], [7.006, 9.875, 23.694], [1.758, 2.864, 23.712], [9.9, 6.074, 18.591], [1.759, 9.869, 23.7], [4.202, 6.361, 23.761], [9.551, 9.37, 18.625], [5.631, 2.864, 22.22], [9.446, 2.868, 23.758], [7.006, 2.872, 23.688], [0.386, 9.87, 22.228], [9.448, 6.371, 23.752], [0.479, 6.163, 20.15], [6.444, 7.986, 17.582], [0.044, 0.111, 15.111], [6.555, 10.134, 15.198], [9.844, 1.444, 16.754], [2.193, 4.881, 19.752], [1.758, 6.371, 23.71], [4.202, 2.859, 23.756], [0.388, 2.87, 22.237], [6.711, 8.153, 19.526], [0.674, 10.278, 17.658], [9.771, 4.619, 21.942], [7.45, 1.324, 19.141], [1.795, 8.117, 21.748], [1.113, 2.088, 17.727], [5.053, 9.273, 19.949], [6.096, 2.818, 19.725], [7.043, 8.118, 21.743], [8.641, 9.942, 14.808], [9.769, 8.12, 21.936], [3.165, 6.614, 19.872], [1.798, 4.622, 21.755], [8.301, 8.119, 23.325], [3.05, 1.112, 23.333], [3.12, 8.545, 19.87], [0.541, 9.718, 20.118], [7.044, 4.627, 21.739], [4.237, 1.958, 18.547], [4.201, 9.862, 23.758], [3.772, 3.848, 19.14], [9.448, 9.869, 23.751], [8.298, 1.119, 23.322], [7.041, 1.12, 21.736], [-0.097, 3.252, 15.936], [7.919, 2.272, 17.383], [9.77, 1.122, 21.938], [4.515, 1.112, 21.937], [8.696, 10.043, 16.891], [8.26, 4.939, 18.619], [4.52, 4.615, 21.945], [3.05, 8.111, 23.334], [8.419, 1.537, 14.96], [6.351, 4.728, 18.932], [8.298, 4.619, 23.325], [1.777, 3.516, 16.629], [5.632, 9.865, 22.226], [1.234, 5.047, 17.877], [8.69, 7.919, 14.555], [9.498, 1.114, 18.926], [1.794, 1.124, 21.748], [4.518, 8.113, 21.943], [-0.026, 5.668, 13.88], [7.008, 6.37, 23.704], [1.424, 7.931, 13.46], [0.389, 6.37, 22.233], [5.637, 6.365, 22.231], [3.053, 4.612, 23.338], [1.092, 1.153, 19.528], [3.576, 2.433, 16.814], [0.878, 3.042, 20.158], [5.938, 6.315, 20.01], [0.916, 9.882, 11.943], [1.464, 8.9, 16.353], [3.818, 7.302, 11.483], [2.209, 3.517, 14.652], [-0.067, 7.701, 17.367], [3.017, 0.636, 19.298], [9.084, 6.137, 15.476], [5.152, 8.831, 16.278], [10.102, 2.988, 13.362], [5.253, 7.015, 15.163], [7.746, 9.907, 19.569], [6.493, 1.778, 15.816], [8.715, 7.577, 19.236], [4.754, 4.494, 14.631], [2.912, 8.558, 17.929], [8.503, 4.485, 11.895], [5.847, 0.86, 17.891], [7.878, 6.96, 12.086]]}, "run_times": ["melt and quench of 2 cells with the learned potential PET-MAD, 64 runs (162 atoms): 2,281 to 5,493 s each on 4 vCPUs (AMD EPYC, Intel Xeon).", "r²SCAN relaxation, 128 runs (162 atoms): 98 to 1,058 s each on 16 vCPUs (AMD EPYC, Intel Xeon).", "HSE06 single point, 4 runs (162 atoms): 398 to 1,083 s each on 16 vCPUs (AMD EPYC, Intel Xeon)."]}